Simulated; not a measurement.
{"film": "amorphous silicon oxycarbide with 9% C and no H", "gas": "NH₃", "bond": "Si–O", "reaction": "Si–O + NH₃ → Si–NH₂ + H–O", "method": "Plane-wave PAW DFT in VASP 6.6.1, at Γ, in fixed periodic cells with one molecule and no spin. The learned potential PET-MAD, with D3(BJ), proposed paths from each bond's roomiest sides, chose the bonds that DFT repeats, and chose the optimiser's steps. r²SCAN+rVV10 converged every minimum and saddle on its own forces at 400 eV, and relaxed down both sides of each saddle. Vibrations, and the energies that an outcome or a doubt quotes, are also at those settings. The other energies are single points at those structures, at 600 eV and with harder PAW datasets for most non-metals, in r²SCAN+rVV10, r²SCAN, rev-vdW-DF2 and PBE0-D3(BJ), of which the last three may prefer other structures. The top and the products were also tried as a triplet and with opposed spins, in r²SCAN+rVV10.", "cells": "The film is modelled by 5 periodic cells, with no surface, which were chosen from 12 for a low energy and a wide gap. Each was built from chosen groups, with no dangling bond, by Wooten, Winer and Weaire's bond switching on our own rough springs, at a chosen 2.3 g/cm³, so its chemistry is assumed, and a deposited film has more defects. The learned potential PET-MAD-S 1.6 then relaxed each, with or without a brief anneal, and kept whichever of 50 or more local disturbances lowered it, and r²SCAN+rVV10 relaxed it to zero stress. This record uses 3 of them, with their atoms relaxed again in VASP.", "atoms_in_a_cell": {"Si": 42, "C": 10, "O": 64}, "check_against_measurements": "These reactions missed our check against the literature, which is thin, and covers only H₂O and H₂ at Si–O, Ge–O, Si–Si and Si–N. With zero-point energies, r²SCAN+rVV10's lowest energies of reaction were 0.5 to 1.6 eV under four measured enthalpies, in silica, a sodium silicate and amorphous silicon, with one sign right. That mean error of 1.1 eV, or 530% of their size, misses both our first mark of 35% and the looser 0.3 eV that replaced it. Looking afterwards, we found each measured value between our lowest and typical ones, so these quickly made cells' most strained bonds are probably weaker than those that such measurements see. Only two of three measured orders were right, as H₂ came out harder to free from silicon than from its nitride. Two barriers met their mark of 25% on average, which says little: H₂'s release from silicon was 36% too high, and SiO₂'s typical barrier for H₂O matched a value that a model only extrapolates from the growth of cracks.", "known_errors": "In 14 such reactions of small molecules, all four functionals put the top too low against CCSD(T), by 0.16 to 0.23 eV on average (12 to 18%). So their agreement doesn't bound the error, and a rate may be 10³ to 10⁴ times too high at 25 °C, though tunnelling would raise the true one. Their energies of reaction were 0.03 to 0.05 eV off (4 to 8%). At 26 bonds in films, none of them a sulphide or selenide, our second DFT code agreed in r²SCAN+rVV10 to about 0.01 eV (1 to 2%). So did a 2×2×2 mesh, but for In₂O₃ and silicon's Si–Si, where it was 0.05 to 0.08 eV higher (3 to 13%). The search can miss the molecule's lowest pose near a bond, which leaves a barrier too low. The rest is by the learned potential. In a cell twice as wide, tops moved by 0.05 eV on average (3%) and products by 0.08 eV (13%), mostly down. The choice of random bonds leaves a typical value unsure by about 0.2 eV (11% of a top, and 27% of an energy of reaction), and a lowest value depends on these cells' few most strained bonds. In eight cases of silicon's compounds with no metal, a search with twice the effort moved no lowest or median top or energy of reaction by over 0.07 eV (7% of their mean size).", "definitions": "The molecule H–Y splits across one of the film's bonds M–X, to give M–Y and X–H. Here M is Si, X is O, and Y is the molecule's N. Energies over the free gas include the strain of making room in a cell of fixed volume, which a surface would spare, and which can outweigh the bonds' own energies in a dense film or for a large molecule. The molecule reacts alone, inside the film. A second molecule, a surface, a charge or a radical can lower the barrier greatly. Other reactions, as where H goes to an atom that isn't bonded to M, weren't searched, and may be easier or end lower. These products too may lie lower once they have moved further apart. The top is the path's highest saddle, and the barrier counts from the lowest minimum found before it, which is usually the intact molecule near the bond or bound to M. Its way through the film to that minimum isn't included, and may be the slower step. The potential also proposed other forms of the molecule and of the products near the path's two ends, and the ways between those and the path weren't followed. The energy of reaction is that of the products' lowest form found. Where the film relaxed lower once the gas was taken away, energies count from that. Rates are for one bond, by harmonic transition-state theory, with no tunnelling or back reaction. Only the molecule, M, X and X's own H vibrate, none more softly than 60 cm⁻¹. A prefactor goes with the barrier as given, and so holds the zero-point term. The rate at 1 bar is the rate once there times the chance that a molecule is there, in equilibrium with an ideal gas, and free energies have each gas at 1 bar. The film needn't last at these temperatures.", "search": "The cells have 384 such bonds. The potential searched 24 at random, and 24 more whose tops or products were their cell's lowest in a quicker look at the rest. At the random ones it found a saddle at 20, other bonds reacting too or instead at 2 and products that didn't last at 2. Those counts aren't DFT's.", "summary_eV": {"the lowest top over the free gas": {"r²SCAN+rVV10": -0.41, "r²SCAN": -0.21, "rev-vdW-DF2": -0.25, "PBE0-D3(BJ)": -0.47}, "the lowest energy of reaction": {"r²SCAN+rVV10": -1.13, "r²SCAN": -0.9, "rev-vdW-DF2": -0.77, "PBE0-D3(BJ)": -1.26}, "a typical top over the free gas": {"r²SCAN+rVV10": 1.52, "r²SCAN": 1.77, "rev-vdW-DF2": 1.55, "PBE0-D3(BJ)": 1.5, "note": "It's over 3 bonds. M and X stay bonded at 1 of them."}, "a typical barrier": {"r²SCAN+rVV10": 2.03, "r²SCAN": 2.06, "rev-vdW-DF2": 2.02, "PBE0-D3(BJ)": 2.01, "note": "It's over 3 bonds. M and X stay bonded at 1 of them."}, "a typical energy of reaction": {"r²SCAN+rVV10": 0.9, "r²SCAN": 1.14, "rev-vdW-DF2": 1.01, "PBE0-D3(BJ)": 0.87, "note": "It's over 3 bonds. M and X stay bonded at 1 of them."}}, "methods_agree_on": {"the sign of the lowest energy of reaction": true, "the sign of a typical energy of reaction": true, "the order of the bonds' tops": true, "the order of their energies of reaction": false}, "bonds": [{"cell": 1, "atoms_M_and_X": [1, 71], "chosen_for": "a low top and low products", "outcome": "The path has one saddle.", "over_the_free_gas_and_the_bare_film_eV": {"before the top": {"r²SCAN+rVV10": -0.88, "r²SCAN": -0.64, "rev-vdW-DF2": -0.81, "PBE0-D3(BJ)": -0.88}, "top": {"r²SCAN+rVV10": -0.35, "r²SCAN": -0.11, "rev-vdW-DF2": -0.2, "PBE0-D3(BJ)": -0.41}, "products": {"r²SCAN+rVV10": -1.13, "r²SCAN": -0.9, "rev-vdW-DF2": -0.77, "PBE0-D3(BJ)": -1.26}}, "barrier_eV": {"r²SCAN+rVV10": 0.53, "r²SCAN": 0.53, "rev-vdW-DF2": 0.61, "PBE0-D3(BJ)": 0.47}, "r²SCAN+rVV10": {"zero-point_energies_to_add_eV": {"before the top": 0.14, "top": 0.09, "products": 0.09}, "top's_imaginary_wavenumber_with_the_rest_of_the_film_held_per_cm": 132, "bare_film": {"M's_neighbours_Å": "O 1.64, O 1.64, O 1.68, C 1.89", "X's_neighbours_Å": "Si 1.68, Si 1.70", "angles_at_X_from_M_degrees": [125], "distances_Å": {"M–X": 1.68}, "Bader_charges": {"M": 3.14, "X": -1.61}, "gap_at_Γ_eV": {"r²SCAN+rVV10": 5.45, "PBE0-D3(BJ)": 7.16}}, "before the top": {"distances_Å": {"M–X": 1.77, "M–Y": 1.97, "Y–H": 1.02, "X–H": 2.39}, "Bader_charges": {"M": 3.13, "X": -1.62, "Y": -1.36, "H": 0.47}, "Y's_neighbours_Å": "H 1.02, H 1.02, H 1.02, Si 1.97", "gap_at_Γ_eV": {"r²SCAN+rVV10": 5.44, "PBE0-D3(BJ)": 7.16}}, "top": {"distances_Å": {"M–X": 2.51, "M–Y": 1.85, "Y–H": 1.07, "X–H": 1.57}, "Bader_charges": {"M": 3.05, "X": -1.54, "Y": -1.49, "H": 0.57}, "gap_at_Γ_eV": {"r²SCAN+rVV10": 5.34, "PBE0-D3(BJ)": 7.14}}, "products": {"distances_Å": {"M–X": 3.5, "M–Y": 1.72, "Y–H": 1.63, "X–H": 1.0}, "Bader_charges": {"M": 3.11, "X": -1.5, "Y": -1.63, "H": 0.65}, "Y's_neighbours_Å": "H 1.02, H 1.02, Si 1.72", "gap_at_Γ_eV": {"r²SCAN+rVV10": 5.62, "PBE0-D3(BJ)": 7.36}}, "atoms_about_M_at_the_top_Å": "Si(M) 0.00 0.00 0.00; O -1.58 -0.27 -0.27; O 0.45 -1.25 0.96; N(Y) 0.57 -0.56 -1.67; C -0.09 1.58 1.02; H(H) 1.49 -0.03 -1.76; H 0.71 -1.58 -1.66; H -0.09 -0.33 -2.42; O(X) 2.20 0.94 -0.76; Si -0.41 -1.74 2.26; Si 1.54 1.75 1.99; O 2.66 0.59 1.71; Si 3.41 0.66 0.23; O 0.34 1.65 -3.75; O 4.35 -0.65 -0.10; C 4.62 2.11 0.40", "rates": {"25 °C": {"log10_prefactor_per_s": 13.4, "log10_rate_once_there_per_s": 4.5, "log10_rate_at_1_bar_per_s": 4.5, "its_range_over_the_methods": [3.0, 5.5], "free_energy_of_reaction_eV": -0.58}, "400 °C": {"log10_prefactor_per_s": 12.9, "log10_rate_once_there_per_s": 9.0, "log10_rate_at_1_bar_per_s": 6.9, "its_range_over_the_methods": [5.1, 7.3], "free_energy_of_reaction_eV": 0.03}, "900 °C": {"log10_prefactor_per_s": 12.8, "log10_rate_once_there_per_s": 10.5, "log10_rate_at_1_bar_per_s": 6.2, "its_range_over_the_methods": [5.1, 6.4], "free_energy_of_reaction_eV": 0.79}}}}, {"cell": 1, "atoms_M_and_X": [39, 77], "chosen_for": "being typical", "outcome": "The path has one saddle. The barrier counts from another minimum of the molecule's, which lies 0.93 eV under the path's start. The molecule rests on another atom than M, and the barrier includes its move from there, where it may split more easily.", "over_the_free_gas_and_the_bare_film_eV": {"before the top": {"r²SCAN+rVV10": -0.67, "r²SCAN": -0.44, "rev-vdW-DF2": -0.65, "PBE0-D3(BJ)": -0.67}, "top": {"r²SCAN+rVV10": 1.37, "r²SCAN": 1.63, "rev-vdW-DF2": 1.41, "PBE0-D3(BJ)": 1.31}, "products": {"r²SCAN+rVV10": 0.96, "r²SCAN": 1.2, "rev-vdW-DF2": 1.11, "PBE0-D3(BJ)": 0.86}}, "barrier_eV": {"r²SCAN+rVV10": 2.04, "r²SCAN": 2.07, "rev-vdW-DF2": 2.06, "PBE0-D3(BJ)": 1.98}, "r²SCAN+rVV10": {"zero-point_energies_to_add_eV": {"before the top": 0.14, "top": 0.09, "products": 0.1}, "top's_imaginary_wavenumber_with_the_rest_of_the_film_held_per_cm": 117, "bare_film": {"M's_neighbours_Å": "O 1.62, O 1.63, O 1.66, C 1.88", "X's_neighbours_Å": "Si 1.64, Si 1.66", "angles_at_X_from_M_degrees": [129], "distances_Å": {"M–X": 1.66}, "Bader_charges": {"M": 3.14, "X": -1.63}, "gap_at_Γ_eV": {"r²SCAN+rVV10": 5.45, "PBE0-D3(BJ)": 7.16}}, "before the top": {"distances_Å": {"M–X": 1.63, "M–Y": 4.03, "Y–H": 1.02, "X–H": 3.4}, "Bader_charges": {"M": 3.15, "X": -1.63, "Y": -1.28, "H": 0.44}, "Y's_neighbours_Å": "H 1.02, H 1.02, H 1.02, Si 2.08", "other_bonds_changed": {"made": {"Si–N(Y)": 1}}, "gap_at_Γ_eV": {"r²SCAN+rVV10": 5.38, "PBE0-D3(BJ)": 7.1}}, "top": {"distances_Å": {"M–X": 2.5, "M–Y": 1.84, "Y–H": 1.09, "X–H": 1.43}, "Bader_charges": {"M": 3.1, "X": -1.53, "Y": -1.59, "H": 0.58}, "gap_at_Γ_eV": {"r²SCAN+rVV10": 5.26, "PBE0-D3(BJ)": 7.17}}, "products": {"distances_Å": {"M–X": 3.12, "M–Y": 1.72, "Y–H": 1.48, "X–H": 1.01}, "Bader_charges": {"M": 3.13, "X": -1.52, "Y": -1.66, "H": 0.66}, "Y's_neighbours_Å": "H 1.02, H 1.02, Si 1.72", "gap_at_Γ_eV": {"r²SCAN+rVV10": 5.14, "PBE0-D3(BJ)": 6.98}}, "atoms_about_M_at_the_top_Å": "Si(M) 0.00 0.00 0.00; O -1.62 0.06 -0.02; O 0.33 -0.39 -1.54; N(Y) 0.39 1.41 1.11; C 0.65 -1.41 1.04; H(H) 0.60 2.13 0.33; H -0.42 1.70 1.68; H 1.21 1.29 1.70; O(X) 0.82 2.10 -1.08; Si -0.69 -1.78 2.30; Si 0.85 0.13 -3.00; O 2.91 0.21 1.67; Si 2.32 1.94 -1.55; O 2.30 0.84 -2.78; O -1.70 1.96 2.74; O 3.48 1.44 -0.51; O 2.82 3.36 -2.08; O 0.09 4.30 -2.95", "rates": {"25 °C": {"log10_prefactor_per_s": 13.1, "log10_rate_once_there_per_s": -21.5, "log10_rate_at_1_bar_per_s": -21.5, "its_range_over_the_methods": [-24.2, -20.4], "free_energy_of_reaction_eV": 1.52}, "400 °C": {"log10_prefactor_per_s": 12.4, "log10_rate_once_there_per_s": -2.9, "log10_rate_at_1_bar_per_s": -6.5, "its_range_over_the_methods": [-8.4, -6.0], "free_energy_of_reaction_eV": 2.17}, "900 °C": {"log10_prefactor_per_s": 12.2, "log10_rate_once_there_per_s": 3.4, "log10_rate_at_1_bar_per_s": -1.8, "its_range_over_the_methods": [-2.9, -1.5], "free_energy_of_reaction_eV": 2.99}}}}, {"cell": 2, "atoms_M_and_X": [17, 99], "chosen_for": "being typical", "outcome": "The path has one saddle. The barrier counts from another minimum of the molecule's, which lies 0.69 eV under the path's start. M and X stay bonded in the products.", "over_the_free_gas_and_the_bare_film_eV": {"before the top": {"r²SCAN+rVV10": -0.45, "r²SCAN": -0.26, "rev-vdW-DF2": -0.4, "PBE0-D3(BJ)": -0.43}, "top": {"r²SCAN+rVV10": 1.68, "r²SCAN": 1.91, "rev-vdW-DF2": 1.73, "PBE0-D3(BJ)": 1.68}, "products": {"r²SCAN+rVV10": 0.81, "r²SCAN": 1.04, "rev-vdW-DF2": 0.91, "PBE0-D3(BJ)": 0.8}}, "barrier_eV": {"r²SCAN+rVV10": 2.13, "r²SCAN": 2.17, "rev-vdW-DF2": 2.13, "PBE0-D3(BJ)": 2.11}, "r²SCAN+rVV10": {"zero-point_energies_to_add_eV": {"before the top": 0.05, "top": 0.01, "products": 0.1}, "top's_imaginary_wavenumber_with_the_rest_of_the_film_held_per_cm": 258, "bare_film": {"M's_neighbours_Å": "O 1.60, O 1.61, O 1.62, O 1.63", "X's_neighbours_Å": "Si 1.61, Si 1.61", "angles_at_X_from_M_degrees": [129], "distances_Å": {"M–X": 1.61}, "Bader_charges": {"M": 3.27, "X": -1.63}, "gap_at_Γ_eV": {"r²SCAN+rVV10": 5.29, "PBE0-D3(BJ)": 6.84}}, "before the top": {"distances_Å": {"M–X": 1.62, "M–Y": 6.28, "Y–H": 1.02, "X–H": 5.62}, "Bader_charges": {"M": 3.27, "X": -1.63, "Y": -1.19, "H": 0.4}, "Y's_neighbours_Å": "H 1.02, H 1.02, H 1.02", "gap_at_Γ_eV": {"r²SCAN+rVV10": 4.66, "PBE0-D3(BJ)": 6.41}}, "top": {"distances_Å": {"M–X": 2.09, "M–Y": 1.8, "Y–H": 1.46, "X–H": 1.08}, "Bader_charges": {"M": 3.24, "X": -1.5, "Y": -1.56, "H": 0.62}, "gap_at_Γ_eV": {"r²SCAN+rVV10": 5.14, "PBE0-D3(BJ)": 6.85}}, "products": {"distances_Å": {"M–X": 2.02, "M–Y": 1.7, "Y–H": 3.33, "X–H": 0.99}, "Bader_charges": {"M": 3.24, "X": -1.52, "Y": -1.64, "H": 0.68}, "Y's_neighbours_Å": "H 1.01, H 1.01, Si 1.70", "gap_at_Γ_eV": {"r²SCAN+rVV10": 4.43, "PBE0-D3(BJ)": 6.13}}, "rates": {"25 °C": {"log10_prefactor_per_s": 11.8, "log10_rate_once_there_per_s": -24.1, "log10_rate_at_1_bar_per_s": -24.2, "its_range_over_the_methods": [-27.4, -24.0], "free_energy_of_reaction_eV": 1.37}, "400 °C": {"log10_prefactor_per_s": 11.0, "log10_rate_once_there_per_s": -4.9, "log10_rate_at_1_bar_per_s": -7.7, "its_range_over_the_methods": [-9.5, -7.7], "free_energy_of_reaction_eV": 1.99}, "900 °C": {"log10_prefactor_per_s": 10.7, "log10_rate_once_there_per_s": 1.6, "log10_rate_at_1_bar_per_s": -2.2, "its_range_over_the_methods": [-3.1, -2.2], "free_energy_of_reaction_eV": 2.77}}}}, {"cell": 3, "atoms_M_and_X": [2, 91], "chosen_for": "a low top", "outcome": "The path has one saddle. The barrier counts from another minimum of the molecule's, which lies 0.19 eV under the path's start. The molecule rests on another atom than M, and the barrier includes its move from there, where it may split more easily.", "over_the_free_gas_and_the_bare_film_eV": {"top": {"r²SCAN+rVV10": -0.41, "r²SCAN": -0.21, "rev-vdW-DF2": -0.25, "PBE0-D3(BJ)": -0.47}, "products": {"r²SCAN+rVV10": -0.73, "r²SCAN": -0.54, "rev-vdW-DF2": -0.51, "PBE0-D3(BJ)": -0.81}}, "r²SCAN+rVV10": {"zero-point_energies_to_add_eV": {"before the top": 0.15, "top": 0.11, "products": 0.08}, "top's_imaginary_wavenumber_with_the_rest_of_the_film_held_per_cm": 70, "bare_film": {"M's_neighbours_Å": "O 1.62, O 1.64, O 1.67, O 1.67", "X's_neighbours_Å": "Si 1.67, Si 1.67", "angles_at_X_from_M_degrees": [158], "distances_Å": {"M–X": 1.67}, "Bader_charges": {"M": 3.26, "X": -1.63}, "gap_at_Γ_eV": {"r²SCAN+rVV10": 5.06, "PBE0-D3(BJ)": 6.71}}, "before the top": {"distances_Å": {"M–X": 1.67, "M–Y": 5.33, "Y–H": 1.02, "X–H": 5.18}, "Bader_charges": {"M": 3.26, "X": -1.64, "Y": -1.29, "H": 0.46}, "Y's_neighbours_Å": "H 1.02, H 1.02, H 1.02, Si 1.98", "other_bonds_changed": {"made": {"Si–N(Y)": 1}}, "gap_at_Γ_eV": {"r²SCAN+rVV10": 5.02, "PBE0-D3(BJ)": 6.7}}, "top": {"distances_Å": {"M–X": 2.43, "M–Y": 1.85, "Y–H": 1.05, "X–H": 1.68}, "Bader_charges": {"M": 3.23, "X": -1.56, "Y": -1.46, "H": 0.55}, "gap_at_Γ_eV": {"r²SCAN+rVV10": 4.63, "PBE0-D3(BJ)": 6.37}}, "products": {"distances_Å": {"M–X": 2.87, "M–Y": 1.74, "Y–H": 1.5, "X–H": 1.03}, "Bader_charges": {"M": 3.23, "X": -1.52, "Y": -1.59, "H": 0.65}, "Y's_neighbours_Å": "H 1.02, H 1.02, Si 1.74", "gap_at_Γ_eV": {"r²SCAN+rVV10": 5.02, "PBE0-D3(BJ)": 6.75}}, "atoms_about_M_at_the_top_Å": "Si(M) 0.00 0.00 0.00; O -0.08 -0.88 1.34; O -1.43 0.39 -0.64; O 0.88 -0.94 -1.05; N(Y) 1.19 1.41 -0.11; H(H) 0.70 2.15 0.44; H 2.07 1.18 0.37; O(X) -0.45 1.77 1.60; H 1.41 1.67 -1.08; Si 2.28 -1.71 -0.68; O 2.56 -1.28 0.86; O -1.70 2.98 -0.69; O -3.05 0.58 2.30; Si -0.80 3.04 2.46; O 0.15 4.39 2.20; C -2.56 3.70 2.03; C -0.55 2.62 4.29", "rates": {"25 °C": {"log10_prefactor_per_s": 13.1, "its_range_over_the_methods": [-1.6, 1.8], "free_energy_of_reaction_eV": -0.21}, "400 °C": {"log10_prefactor_per_s": 12.8, "its_range_over_the_methods": [5.9, 7.5], "free_energy_of_reaction_eV": 0.39}, "900 °C": {"log10_prefactor_per_s": 12.6, "log10_rate_at_1_bar_per_s": 6.5, "its_range_over_the_methods": [5.6, 6.8], "free_energy_of_reaction_eV": 1.16}}}}, {"cell": 3, "atoms_M_and_X": [39, 81], "chosen_for": "being typical", "outcome": "The path has one saddle. The products' lowest form is 0.33 eV under the path's own end.", "over_the_free_gas_and_the_bare_film_eV": {"before the top": {"r²SCAN+rVV10": -0.42, "r²SCAN": -0.15, "rev-vdW-DF2": -0.36, "PBE0-D3(BJ)": -0.44}, "top": {"r²SCAN+rVV10": 1.51, "r²SCAN": 1.78, "rev-vdW-DF2": 1.52, "PBE0-D3(BJ)": 1.49}, "products": {"r²SCAN+rVV10": 0.93, "r²SCAN": 1.19, "rev-vdW-DF2": 1.01, "PBE0-D3(BJ)": 0.95}}, "barrier_eV": {"r²SCAN+rVV10": 1.93, "r²SCAN": 1.93, "rev-vdW-DF2": 1.88, "PBE0-D3(BJ)": 1.94}, "r²SCAN+rVV10": {"zero-point_energies_to_add_eV": {"before the top": 0.18, "top": 0.03, "products": 0.11}, "top's_imaginary_wavenumber_with_the_rest_of_the_film_held_per_cm": 314, "bare_film": {"M's_neighbours_Å": "O 1.61, O 1.63, O 1.63, O 1.63", "X's_neighbours_Å": "Si 1.61, Si 1.66", "angles_at_X_from_M_degrees": [122], "distances_Å": {"M–X": 1.61}, "Bader_charges": {"M": 3.24, "X": -1.62}, "gap_at_Γ_eV": {"r²SCAN+rVV10": 5.06, "PBE0-D3(BJ)": 6.71}}, "before the top": {"distances_Å": {"M–X": 1.66, "M–Y": 1.9, "Y–H": 1.03, "X–H": 2.71}, "Bader_charges": {"M": 3.25, "X": -1.63, "Y": -1.41, "H": 0.48}, "Y's_neighbours_Å": "H 1.02, H 1.02, H 1.03, Si 1.90", "gap_at_Γ_eV": {"r²SCAN+rVV10": 4.98, "PBE0-D3(BJ)": 6.66}}, "top": {"distances_Å": {"M–X": 1.84, "M–Y": 1.76, "Y–H": 1.62, "X–H": 1.04}, "Bader_charges": {"M": 3.23, "X": -1.55, "Y": -1.56, "H": 0.64}, "gap_at_Γ_eV": {"r²SCAN+rVV10": 4.34, "PBE0-D3(BJ)": 6.14}}, "products": {"distances_Å": {"M–X": 2.8, "M–Y": 1.64, "Y–H": 2.7, "X–H": 0.97}, "Bader_charges": {"M": 3.18, "X": -1.47, "Y": -1.7, "H": 0.65}, "Y's_neighbours_Å": "H 1.01, H 1.01, Si 1.64", "other_bonds_changed": {"made": {"Si–O": 1}}, "gap_at_Γ_eV": {"r²SCAN+rVV10": 4.62, "PBE0-D3(BJ)": 6.41}}, "rates": {"25 °C": {"log10_prefactor_per_s": 15.4, "log10_rate_once_there_per_s": -17.3, "log10_rate_at_1_bar_per_s": -21.2, "its_range_over_the_methods": [-25.6, -20.8], "free_energy_of_reaction_eV": 1.49}, "400 °C": {"log10_prefactor_per_s": 14.3, "log10_rate_once_there_per_s": -0.2, "log10_rate_at_1_bar_per_s": -6.8, "its_range_over_the_methods": [-8.7, -6.6], "free_energy_of_reaction_eV": 2.1}, "900 °C": {"log10_prefactor_per_s": 14.0, "log10_rate_once_there_per_s": 5.7, "log10_rate_at_1_bar_per_s": -1.7, "its_range_over_the_methods": [-2.8, -1.6], "free_energy_of_reaction_eV": 2.86}}}}], "run_times": ["r²SCAN+rVV10 relaxation of the film alone, in VASP, 3 runs (116 atoms): 166 to 203 s each on 16 vCPUs (Intel Xeon).", "a search for the reaction's paths with the learned potential PET-MAD and D3(BJ), 3 runs (120 atoms): 3,945 to 5,772 s each on 8 vCPUs (AMD EPYC).", "r²SCAN+rVV10 search for the saddle and its two sides, in VASP, with the learned potential PET-MAD choosing the steps, 5 runs (120 atoms): 1,847 to 3,502 s each on 16 vCPUs (AMD EPYC).", "r²SCAN+rVV10 relaxation of the products, in VASP, with the learned potential PET-MAD choosing the steps, 5 runs (120 atoms): 223 to 306 s each on 16 vCPUs (AMD EPYC, Intel Xeon).", "single points in r²SCAN+rVV10, then rev-vdW-DF2, then r²SCAN, then PBE0-D3(BJ), in VASP, 19 runs (4 to 120 atoms): 165 to 2,057 s each on 16 vCPUs (AMD EPYC, Intel Xeon).", "r²SCAN+rVV10 vibrations of the reacting atoms, by finite differences, in VASP, 20 runs (116 to 120 atoms): 658 to 2,202 s each on 16 vCPUs (AMD EPYC, Intel Xeon).", "r²SCAN+rVV10 single points with no spin, opposed spins and as a triplet, in VASP, 10 runs (120 atoms): 490 to 1,207 s each on 16 vCPUs (AMD EPYC, Intel Xeon).", "r²SCAN+rVV10 relaxation of the film once the gas is taken out, in VASP, with the learned potential PET-MAD choosing the steps, 5 runs (116 atoms): 243 to 381 s each on 16 vCPUs (AMD EPYC, Intel Xeon).", "r²SCAN+rVV10 relaxation and vibrations of the free gas, in VASP (4 atoms): 650 s on 16 vCPUs (Intel Xeon)."]}